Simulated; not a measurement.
{"formula": "Ti2ZnN", "space_group": "P6_3/mmc", "property": "thermal expansion", "method": {"name": "the quasi-harmonic approximation to first order (Grüneisen's relation), by finite displacements in r²SCAN", "program": "The DFT code for the forces and stresses, with our own scripts for the phonons and their sums", "known_error": "In our test of r²SCAN on 24 metals, mostly elements, the mean coefficient near 300 K was typically 10% from the measured one, and nine in ten were within 27%, while along an axis r²SCAN and PBEsol differed by up to 7 × 10⁻⁶/K in seven metals, and by 17 in a layered one."}, "notes": ["The phonons are frozen waves at 4 special wavevectors, in supercells of up to 32 atoms, with the crystal pulled and pushed by up to 0.8%.", "The modes and the stiffness are kept as at 0 K, so above 300 K a real crystal's coefficient usually rises further than these do.", "The full quasi-harmonic approximation, which lets the crystal soften as it swells and here, as a simplification, takes each frequency as a straight line in the strain, is no surer than the first order.", "In our test, a finer set of wavevectors typically moved the Grüneisen parameter of a group of modes by under 0.1, but by up to 0.4, and its mean frequency by up to 6%.", "The listed modes are at the volume of 0 K, and their Grüneisen parameters are for pressure from all sides. A single mode's is less sure than a group's, above all at a low frequency.", "In a metal the axes are much less sure than their mean.", "Left out are defects, melting and other changes of phase, and any anharmonicity beyond the modes' shift with strain.", "In our test the first-order coefficient in plain r²SCAN was 15% too low for Ti, and 11% for Cu.", "A mean coefficient is over the directions, and at one temperature unless a range is named. The bulk moduli are Reuss's bound. Those at 0 and 300 K are the static lattice's at those temperatures' volumes, so they have only the softening that comes from swelling. The modes are grouped by frequency, and their Grüneisen parameters are weighted by heat capacity. Those, the thermal pressures and any compliances are at the volume of 0 K with zero-point motion, and the mean coefficient is the thermal pressure over three times the modulus there.", "Wavevectors q are in the reciprocal axes of the conventional cell."], "values": {"mean_linear_expansion_at_300_K_1e-6_per_K": 8.2, "expansion_by_axis_at_300_K_1e-6_per_K": {"a": 6.4, "b": 6.4, "c": 11.8}, "thermal_pressure_by_axis_at_300_K_MPa_per_K": {"a": 3.4, "b": 3.4, "c": 4.1}, "compliances_at_0_K_per_TPa": {"S11 + S12": 3.08, "S13": -0.98, "S33": 4.5}, "mean_linear_expansion_by_temperature_1e-6_per_K": {"100 K": 4.2, "200 K": 7.0, "300 K": 8.2, "400 K": 8.8, "500 K": 9.1, "700 K": 9.4, "1000 K": 9.6, "1300 K": 9.7}, "mean_linear_expansion_from_300_to_1000_K_1e-6_per_K": 9.3, "fully_quasi_harmonic_expansion_at_300_K_1e-6_per_K": 8.5, "mean_gruneisen_parameter_at_300_K": 1.39, "mean_frequency_by_third_of_the_modes_cm-1": {"lowest": 127, "middle": 264, "highest": 519}, "gruneisen_parameter_by_third_of_the_modes": {"lowest": 1.7, "middle": 1.3, "highest": 1.2}, "part_of_mean_expansion_by_third_of_the_modes_1e-6_per_K": {"lowest": 3.9, "middle": 2.6, "highest": 1.7}, "thermal_pressure_at_300_K_MPa_per_K": 3.7, "zero_point_swelling_percent_of_volume": 0.58, "volume_at_300_K_Å3_per_atom": 13.14, "density_at_300_K_g_per_cm3": 5.53, "static_bulk_modulus_GPa": 152, "bulk_modulus_at_0_K_GPa": 148, "bulk_modulus_at_300_K_GPa": 146, "heat_capacity_at_constant_pressure_at_300_K_J_per_K_mol_atoms": 21.0, "specific_heat_at_300_K_J_per_g_K": 0.479, "electrons_part_of_heat_capacity_J_per_K_mol_atoms": 0.4, "calculated_wavevectors": [{"at": "A", "percent_of_zone": 6.2, "modes_as_cm-1_and_gruneisen_parameter": [[49, 1.4], [49, 1.4], [49, 1.4], [49, 1.4], [83, 1.8], [83, 1.8], [119, 1.9], [119, 1.9], [119, 1.9], [119, 1.9], [207, 2.2], [207, 2.2], [235, 1.01], [235, 1.01], [235, 1.01], [235, 1.01], [347, 1.24], [347, 1.24], [540, 1.06], [540, 1.06], [606, 1.1], [606, 1.1], [606, 1.1], [606, 1.1]]}, {"at": "q = (1/4, 0, 1/2)", "percent_of_zone": 37.5, "modes_as_cm-1_and_gruneisen_parameter": [[79, 1.5], [79, 1.5], [89, 1.7], [89, 1.7], [142, 1.7], [142, 1.7], [184, 1.25], [184, 1.25], [196, 1.62], [196, 1.62], [241, 1.64], [241, 1.64], [256, 1.06], [256, 1.06], [283, 1.2], [283, 1.2], [335, 1.1], [335, 1.1], [536, 1.13], [536, 1.13], [591, 1.17], [591, 1.17], [610, 1.12], [610, 1.12]]}, {"at": "L", "percent_of_zone": 18.8, "modes_as_cm-1_and_gruneisen_parameter": [[88, 1.9], [88, 1.9], [98, 1.7], [98, 1.7], [169, 1.9], [169, 1.9], [240, 1.39], [240, 1.39], [254, 1.54], [254, 1.54], [261, 1.42], [261, 1.42], [267, 0.8], [267, 0.8], [306, 0.99], [306, 0.99], [336, 1.33], [336, 1.33], [515, 1.2], [515, 1.2], [604, 1.26], [604, 1.26], [613, 1.11], [613, 1.11]]}, {"at": "q = (1/4, 1/4, 1/2)", "percent_of_zone": 37.5, "modes_as_cm-1_and_gruneisen_parameter": [[68, 1.6], [68, 1.6], [111, 2.0], [111, 2.0], [169, 2.0], [169, 2.0], [227, 1.47], [227, 1.47], [252, 1.21], [252, 1.21], [256, 1.69], [256, 1.69], [292, 0.99], [292, 0.99], [300, 1.06], [300, 1.06], [338, 1.2], [338, 1.2], [521, 1.18], [521, 1.18], [611, 1.23], [611, 1.23], [614, 1.12], [614, 1.12]]}]}, "structure": {"cell": {"a": 3.005, "c": 13.303}, "sites": [["Ti", "4f", "1/3", "2/3", 0.5845], ["Zn", "2c", "1/3", "2/3", 0.25], ["N", "2a", 0, 0, 0]], "relaxed_in": "r²SCAN", "starting_structure": "a calculated one from the Open Quantum Materials Database"}, "ground_state": {"method": "r²SCAN", "program": "dft", "energy_above_hull_meV_per_atom": 39, "magnetic_order": "none"}, "notes_on_the_results": {"notes": ["The wavevectors were chosen by the learned potentials PET-OMAD and PET-MAD, which give 13.3 and 9.2 × 10⁻⁶/K for the mean coefficient at 300 K, on structures that the potentials relaxed and DFT didn't. To judge by them, this set may miss the mean coefficient by 0.2 × 10⁻⁶/K, and an axis by 0.8.", "No mode at these wavevectors has a negative Grüneisen parameter.", "In DFT the crystal has no imaginary mode at the wavevectors that were calculated for these numbers, near the volume that zero-point motion gives it. The electrons are smeared by 0.25 eV, which can hide an instability that comes from states near the Fermi level. The crystal is stable throughout the zone in the learned potentials PET-OMAD, PET-MAD and PET-OMat, on structures that the potentials relaxed and DFT didn't.", "A separate calculation of its harmonic spectrum, by frozen waves, found no imaginary mode at its own wavevectors.", "The remaining notes are on the crystal's structure and ground state.", "The crystal lies 39 meV per atom above another structure of this formula, one from the Materials Project in space group Cmcm."]}, "run_times": {"this_property": ["The learned potential PET-OMAD, relaxation, and quasi-harmonic phonons in supercells (8-atom unit cell): 2.4 min on 4 vCPUs (AMD EPYC).", "The learned potential PET-MAD, relaxation, and quasi-harmonic phonons in supercells (8-atom unit cell): 2.4 min on 4 vCPUs (AMD EPYC).", "The learned potential PET-OMat, relaxation, and quasi-harmonic phonons in supercells (8-atom unit cell): 2.2 min on 4 vCPUs (AMD EPYC).", "r²SCAN single point (8 atoms, 1,024 k-points): 15 s on 4 vCPUs (AMD EPYC).", "r²SCAN single point, 11 runs (8 atoms, 1,024 k-points): 11 to 15 s each on 4 vCPUs (AMD EPYC), summing to 2.6 min.", "r²SCAN single point, 52 runs: from 12 s (16 atoms, 132 k-points) to 42 s (32 atoms, 72 k-points) on 16 vCPUs, summing to 22 min.", "Together these used 6.6 vCPU-hours."]}}